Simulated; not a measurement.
{"formula": "ZrNCl", "space_group": "Pmmn", "property": "spin–orbit splittings at the band edges", "method": {"name": "r²SCAN with spin–orbit coupling", "program": "dft", "known_error": "In our tests on 11 semiconductors with no atom heavier than tellurium, r²SCAN's split-off energies were typically 5% under the measured ones (in Carrier and Wei, arXiv:cond-mat/0403409), while its gaps are usually too narrow, and its spin splittings have had only one test against measurement (Sakano et al., arXiv:1205.3005)."}, "notes": ["The bands, and so the gap, were made self-consistent with spin–orbit coupling, with no atom moved.", "The crystal has an inversion, which with time reversal keeps every level twofold, so no band's spins are split.", "The remaining notes are on the crystal's structure and ground state.", "The gap in r²SCAN+rVV10 is typically 20 to 30% too narrow, by our tests."], "structure": {"origin_choice": 2, "cell": {"a": 3.536, "b": 4.118, "c": 8.095}, "sites": [["Zr", "2a", 0.25, 0.25, 0.1108], ["N", "2b", 0.25, 0.75, 0.0387], ["Cl", "2b", 0.25, 0.75, 0.6518]], "relaxed_in": "r²SCAN+rVV10", "starting_structure": "a calculated one from the Materials Cloud three-dimensional crystals database, as copied in the data set Massive Atomic Diversity"}, "values": {"r²SCAN_gap_without_the_coupling_eV": 2.24, "r²SCAN_gap_with_the_coupling_eV": 2.24, "valence_top_at": "Γ", "conduction_bottom_at": "Γ", "valence_spin_splitting_meV": 0, "valence_spin_splitting_coefficient_α_eV_Å": 0, "conduction_spin_splitting_meV": 0, "conduction_spin_splitting_coefficient_α_eV_Å": 0}, "measured": ["Measured on ZrNCl (R-3m): band gap 2.5 eV."], "ground_state": {"method": "r²SCAN+rVV10", "program": "dft", "energy_above_hull_meV_per_atom": 59, "magnetic_order": "none"}, "notes_on_the_results": {"notes": ["Without the coupling, neither edge is a threefold level that lies clear of the other bands, so no split-off energy is given.", "The remaining notes are on the crystal's structure and ground state.", "The crystal lies 59 meV per atom above another structure of this formula, a measured one (COD 1521250) in space group R-3m."]}, "run_times": {"this_property": ["r²SCAN single point, 2 runs (6 atoms): 6 s (80 k-points) and 8 s (336 k-points) on 4 vCPUs (AMD EPYC).", "r²SCAN single point with band energies, 2 runs (6 atoms, 80 k-points): 7 s (bands at 4 k-points) and 9 s (bands at 120 k-points) on 4 vCPUs (AMD EPYC).", "r²SCAN+SOC single point with band energies (6 atoms, 80 k-points, with a search for the band edges over many further k-points): 6 s on 16 vCPUs (AMD EPYC).", "Together these used 3.6 vCPU-minutes."]}}